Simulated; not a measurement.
{"formula": "Sr2Mg2As3", "space_group": "C2/m", "property": "electric field gradients and quadrupole couplings", "method": {"name": "r²SCAN+rVV10", "program": "dft", "known_error": "In our tests on 74 crystals, 83 quadrupole couplings of various elements lay typically 10% from the measured ones, and within 25% four times in five, though small ones can be far off."}, "notes": ["The gradients are for atoms at rest. Vzz is the tensor's principal value of largest size. A coupling is the size of eQVzz/h, for the isotope's tabulated quadrupole moment Q (Stone, IAEA, INDC(NDS)-0833, 2021). A site's number counts its element's sites in the structure's order."], "caution": "Some of these results are doubtful; see the notes after them.", "values": {"sites": {"Sr1": {"Vzz_1e21_V_per_m2": 1.77, "asymmetry": 0.43, "isotope": "87Sr", "quadrupole_coupling_size_MHz": 13.0, "highest_NQR_line_MHz": 2.14}, "Sr2": {"Vzz_1e21_V_per_m2": 2.34, "asymmetry": 0.81, "isotope": "87Sr", "quadrupole_coupling_size_MHz": 17.3, "highest_NQR_line_MHz": 2.72}, "Mg1": {"Vzz_1e21_V_per_m2": 0.87, "asymmetry": 0.43, "isotope": "25Mg", "quadrupole_coupling_size_MHz": 4.18, "highest_NQR_line_MHz": 1.21}, "Mg2": {"Vzz_1e21_V_per_m2": 0.65, "asymmetry": 0.64, "isotope": "25Mg", "quadrupole_coupling_size_MHz": 3.15, "highest_NQR_line_MHz": 0.883}, "As1": {"Vzz_1e21_V_per_m2": 2.27, "asymmetry": 0.09, "Vzz_axis": "at 48° to its shortest bond (to Mg)", "isotope": "75As", "quadrupole_coupling_size_MHz": 17.1, "highest_NQR_line_MHz": 8.56}, "As2": {"Vzz_1e21_V_per_m2": -2.44, "asymmetry": 0.91, "Vzz_axis": "along c", "isotope": "75As", "quadrupole_coupling_size_MHz": 18.3, "highest_NQR_line_MHz": 10.3}, "As3": {"Vzz_1e21_V_per_m2": 30.8, "asymmetry": 0.24, "Vzz_axis": "towards a neighbouring As", "isotope": "75As", "quadrupole_coupling_size_MHz": 231, "highest_NQR_line_MHz": 117}}}, "structure": {"cell": {"a": 16.411, "b": 4.413, "c": 12.309, "beta": 126.12}, "sites": [["Sr", "4i", 0.1134, 0, 0.4629], ["Sr", "4i", 0.2304, 0, 0.8311], ["Mg", "4i", 0.0878, 0, 0.156], ["Mg", "4i", 0.4595, 0, 0.1829], ["As", "4i", 0.1172, 0, 0.9654], ["As", "4i", 0.3463, 0, 0.6953], ["As", "4i", 0.4256, 0, 0.3782]], "relaxed_in": "r²SCAN+rVV10", "starting_structure": "a calculated one, made by putting other elements into a structure from the Materials Project or the Crystallography Open Database and relaxing it with the learned potential PET-OMat"}, "ground_state": {"method": "r²SCAN+rVV10", "program": "dft", "energy_above_hull_meV_per_atom": 26, "magnetic_order": "none"}, "notes_on_the_results": {"notes": ["By Löwdin's projections, As1's p orbital along the axis of Vzz holds 1.52 electrons, and the two across it 1.56 each on average; As2's p orbital along the axis of Vzz holds 1.53 electrons, and the two across it 1.51 each on average; As3's p orbital along the axis of Vzz holds 0.97 electrons, and the two across it 1.49 each on average. These counts move charge from anions to cations, so they compare only between sites with like neighbours, and to about 0.03 electron. In our tests such counts followed large changes of a gradient, but not always those of about 10%.", "Where the asymmetry is near 1, Vzz's sign and axis say little.", "The remaining notes are on the crystal's structure and ground state.", "At its size, the gap in r²SCAN+rVV10 is typically 20 to 40% too narrow, by our tests, and can be under half the real one."]}, "run_times": {"this_property": ["r²SCAN+rVV10 single point with electric field gradients (14 atoms, 120 k-points): 16 s on 16 vCPUs (AMD EPYC).", "r²SCAN+rVV10 single point (14 atoms, 120 k-points): 16 s on 16 vCPUs (AMD EPYC).", "Together these used 8.5 vCPU-minutes."]}}